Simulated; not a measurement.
{"material": "amorphous SiO₂/largely crystalline HfO₂ with an oxide layer of 50% C and 50% Ca", "family": "dipole layers between amorphous silica and largely crystalline hafnia", "design": {"dopant": "C", "codopant": "Ca", "share": 50}, "added_cations_1e14_per_cm2": {"C": 3.63, "Ca": 3.63}, "method": "Learned potentials made this structure. NEP89 quenched the two films, and PET-MAD relaxed them, and then, with every mass set to 25 u, melted the middle of the stack at 5000 K, held it at 3200 K for 4.5 ps, cooled it to 1400 K in 9 ps and then to 100 K, and relaxed it. r²SCAN at 500 eV (PAW, Γ point, dipole correction) then relaxed it for up to 12 steps, towards 0.12 eV/Å. Atoms tagged 0 stayed where the potentials put them, and those tagged 2 moved as one body. The undoped stacks' and crystalline oxides' values were calculated beforehand in the DFT code, with the same PAW files. A threshold shift is the vacuum step of a blank, which is the same stack with a layer of HfO₂, less this stack's. In trials with C alone, no chain of bonds joined the silica to the hafnia in 12 of 16 cells. The shift of such a cell is that of two separate faces with the oxide between them, and not of a bonded gate stack. About half of the carbon was free CO₂.", "check_against_measurements": "This method missed its check: for six elements, differences between mean shifts were 0.32 V off, where 0.25 was allowed and predicting no change gives 0.44. That supports a large change's direction, and not its size. The other quantities are unchecked. No measured shift was compared for C. No measured shift was compared for Ca.", "limits": "There is no silicon channel, gate metal or fixed charge, and the layer was put at the interface by hand. The potentials have no explicit long-range electrostatics. PET-MAD's energies favour large dipoles more than r²SCAN's do, so it probably exaggerates differences between layers. The slab's free faces can set its gap. The melt's height is fixed by an assumed volume for each oxide, which the added thickness mostly repeats.", "note": "This is one small glass. Its step scatters from glass to glass by 0.6 to 1.2 V, depending on the layer, so only the mean of many is a prediction. A state's shares are as the DFT code divides it among the atoms, and another division would give other shares.", "zero_of_the_shifts": "The blank only adds HfO₂ to HfO₂, which should shift nothing, yet its vacuum step lies 0.26 ± 0.05 V from that of the stack with no layer, for an unknown cause. So the zero of these shifts is unsure by about that much, and those from the blank were mostly more negative than the measured ones.", "threshold_shift_of_all_cells_V": {"mean": -0.777, "standard_error": 0.092, "cells": 124, "mean_from_the_stack_with_no_layer": -0.517}, "r2SCAN": {"vacuum_step_hafnia_less_silica_eV": 0.903, "slab_gap_eV": 3.416, "highest_filled_state_shares": {"O": 0.96, "Si": 0.0, "Hf": 0.04, "C": 0.0, "Ca": 0.0}, "lowest_empty_state_shares": {"O": 0.73, "Si": 0.24, "Hf": 0.02, "C": 0.01, "Ca": 0.01}, "threshold_shift_V": -2.193, "largest_force_left_eV_per_angstrom": 0.197, "dopants": {"C": {"effective_coordination_number": 2.48, "oxygen_bond_angstrom": 1.225, "share_of_its_oxygens_on_Si": 0.0, "share_of_its_oxygens_on_Hf": 0.5}, "Ca": {"effective_coordination_number": 4.49, "oxygen_bond_angstrom": 2.32, "share_of_its_oxygens_on_Si": 0.06, "share_of_its_oxygens_on_Hf": 0.82}}, "Si_O_Si_bridges": 48, "oxygens_on_one_Si": 0, "O_O_bonds": 0}, "structure_from_the_learned_potentials": {"cell_angstrom": [10.5, 10.5, 29.0], "elements": "O O O Si O Si Si Si Si O O O Si O O Si O O Si O Si O O Si O Si O Si O Si O O O O O Si O O Si O Si O O O O O O Si O O O O O O O Si O Si Si Si Si O Si O O O O O Si O O O O Hf O Hf Hf O O O O O O O O O Hf Hf O O O Hf O Hf O O O O Hf O Hf O O O Hf O Hf Hf O O O O Hf Hf Hf O Hf Hf O Hf O O O Hf Hf Hf O O O Hf O Hf O O O O O O O O Hf O O O O O O C O Ca C O O Ca Ca O O O O C O Ca O C", "tags": "10100111100101111100001100001000111111010101001000010001111010110101010022122122122221112121112222212211211121221221111211112212122111212111122211111111111111111111", "positions_angstrom": [[2.912, 5.294, 9.894], [8.64, 5.703, 7.302], [2.172, 9.793, 8.955], [5.654, 4.928, 6.493], [6.681, 10.021, 8.602], [5.945, 0.929, 8.855], [0.597, 4.251, 11.595], [2.585, 6.329, 11.12], [1.637, 4.824, 8.974], [6.353, 4.644, 7.939], [8.553, 8.902, 7.184], [1.076, 2.785, 12.092], [1.719, 0.686, 8.283], [8.199, 0.961, 11.756], [7.828, 6.22, 11.631], [9.224, 10.319, 11.181], [4.583, 0.67, 9.73], [0.241, 0.298, 11.533], [2.967, 1.622, 5.714], [2.766, 3.223, 5.403], [8.082, 9.222, 8.682], [2.188, 3.916, 7.772], [7.893, 7.836, 9.515], [1.369, 1.422, 11.212], [8.873, 7.211, 5.155], [7.969, 4.474, 8.149], [9.904, 9.843, 5.143], [2.728, 4.519, 6.357], [9.6, 4.486, 12.107], [0.227, 0.651, 5.684], [0.451, 7.987, 6.525], [4.494, 1.259, 5.221], [7.192, 3.533, 11.771], [9.101, 10.158, 9.558], [8.379, 4.533, 9.688], [2.782, 8.328, 9.132], [1.426, 1.614, 9.597], [6.251, 8.178, 11.544], [8.563, 2.838, 5.761], [2.902, 1.23, 11.769], [8.208, 5.837, 5.732], [6.843, 1.917, 9.77], [2.876, 1.287, 7.308], [5.554, 1.442, 12.029], [8.455, 3.114, 7.375], [5.592, 3.574, 5.627], [1.592, 5.459, 12.098], [9.53, 8.482, 5.971], [0.432, 0.506, 7.3], [6.58, 5.996, 5.684], [1.726, 0.815, 5.022], [1.924, 7.621, 10.358], [4.114, 5.325, 6.618], [0.811, 6.047, 8.311], [7.326, 1.817, 5.346], [7.743, 7.754, 11.13], [4.211, 9.597, 11.92], [4.332, 0.598, 11.337], [4.688, 8.202, 11.254], [1.43, 6.865, 7.059], [6.978, 1.971, 11.385], [1.761, 5.754, 5.908], [8.213, 4.691, 11.281], [0.587, 4.154, 9.986], [8.563, 4.352, 5.076], [3.91, 6.897, 11.874], [5.712, 1.647, 7.46], [4.323, 8.273, 9.665], [5.797, 2.002, 5.889], [8.79, 8.841, 11.772], [2.737, 7.598, 7.689], [9.898, 2.016, 5.38], [8.2, 3.059, 22.164], [9.674, 10.058, 23.549], [10.446, 8.696, 19.155], [9.676, 3.058, 23.549], [1.836, 8.308, 22.446], [5.359, 2.687, 17.56], [0.47, 4.806, 23.917], [2.95, 6.558, 22.161], [0.886, 3.07, 15.265], [5.67, 6.56, 21.968], [8.528, 1.31, 23.978], [3.277, 4.808, 23.976], [8.198, 6.562, 22.165], [5.994, 5.533, 17.855], [2.666, 3.099, 19.878], [1.588, 9.915, 19.618], [0.469, 8.309, 23.92], [7.039, 1.305, 15.622], [5.669, 10.059, 21.968], [8.459, 8.395, 18.977], [7.605, 4.417, 16.178], [8.033, 5.232, 18.185], [0.423, 3.058, 21.961], [5.718, 1.308, 23.924], [2.952, 3.059, 22.161], [8.529, 8.311, 23.978], [4.423, 3.057, 23.551], [1.722, 1.289, 20.362], [7.087, 1.31, 22.453], [3.276, 1.309, 23.974], [1.636, 4.832, 20.251], [8.114, 2.668, 14.244], [7.088, 4.809, 22.451], [4.304, 1.71, 19.73], [0.746, 6.638, 19.686], [5.496, 10.249, 19.862], [0.42, 10.057, 21.962], [9.926, 4.95, 16.985], [0.421, 6.559, 21.962], [8.53, 4.811, 23.977], [0.99, 1.13, 16.2], [7.085, 8.31, 22.454], [1.839, 4.807, 22.446], [9.249, 6.347, 19.468], [9.426, 3.51, 15.724], [7.518, 1.328, 17.636], [6.933, 4.888, 20.257], [4.42, 10.058, 23.552], [8.366, 10.237, 18.299], [7.751, 3.141, 18.54], [4.259, 4.314, 19.768], [3.797, 1.074, 17.702], [1.838, 1.309, 22.445], [9.674, 6.559, 23.549], [6.698, 8.498, 20.095], [5.718, 4.808, 23.922], [5.741, 0.209, 17.889], [4.421, 6.557, 23.552], [5.673, 3.058, 21.967], [5.944, 3.17, 19.726], [5.913, 2.936, 14.614], [3.051, 1.296, 15.826], [3.276, 8.308, 23.974], [2.044, 8.101, 20.392], [0.469, 1.309, 23.917], [3.657, 9.829, 19.152], [8.144, 7.292, 17.406], [6.8, 1.291, 20.247], [5.529, 4.273, 16.366], [2.948, 10.059, 22.162], [8.198, 10.06, 22.165], [5.717, 8.308, 23.927], [9.536, 1.874, 16.78], [10.437, 9.709, 16.084], [1.422, 6.603, 17.861], [7.311, 6.567, 14.648], [8.443, 6.782, 14.529], [3.112, 2.824, 14.252], [0.456, 9.497, 14.888], [0.944, 0.098, 14.373], [3.739, 4.482, 15.597], [5.105, 6.372, 19.814], [10.278, 7.359, 16.468], [2.407, 2.748, 17.964], [6.171, 6.362, 14.723], [0.517, 8.356, 14.409], [1.771, 0.19, 17.782], [5.597, 9.266, 14.975], [6.567, 9.307, 14.34], [1.884, 4.66, 16.883], [4.623, 9.195, 15.598], [7.017, 2.304, 14.802]]}, "structure_after_r2SCAN": {"cell_angstrom": [10.5, 10.5, 29.0], "elements": "O O O Si O Si Si Si Si O O O Si O O Si O O Si O Si O O Si O Si O Si O Si O O O O O Si O O Si O Si O O O O O O Si O O O O O O O Si O Si Si Si Si O Si O O O O O Si O O O O Hf O Hf Hf O O O O O O O O O Hf Hf O O O Hf O Hf O O O O Hf O Hf O O O Hf O Hf Hf O O O O Hf Hf Hf O Hf Hf O Hf O O O Hf Hf Hf O O O Hf O Hf O O O O O O O O Hf O O O O O O C O Ca C O O Ca Ca O O O O C O Ca O C", "tags": "10100111100101111100001100001000111111010101001000010001111010110101010022122122122221112121112222212211211121221221111211112212122111212111122211111111111111111111", "positions_angstrom": [[2.908, 5.308, 9.884], [8.64, 5.703, 7.302], [2.179, 9.792, 8.946], [5.654, 4.928, 6.493], [6.681, 10.021, 8.602], [5.952, 0.936, 8.868], [0.605, 4.223, 11.598], [2.57, 6.326, 11.124], [1.636, 4.822, 8.978], [6.353, 4.644, 7.939], [8.553, 8.902, 7.184], [1.106, 2.749, 12.078], [1.719, 0.686, 8.283], [8.273, 0.999, 11.727], [7.915, 6.206, 11.602], [9.247, 10.313, 11.175], [4.574, 0.658, 9.708], [0.279, 0.273, 11.503], [2.967, 1.622, 5.714], [2.766, 3.223, 5.403], [8.082, 9.222, 8.682], [2.188, 3.916, 7.772], [7.893, 7.835, 9.507], [1.388, 1.4, 11.171], [8.873, 7.211, 5.155], [7.969, 4.474, 8.149], [9.904, 9.843, 5.143], [2.728, 4.519, 6.357], [9.6, 4.376, 12.1], [0.227, 0.651, 5.684], [0.451, 7.987, 6.525], [4.494, 1.259, 5.221], [7.188, 3.53, 11.8], [9.117, 10.15, 9.546], [8.38, 4.499, 9.685], [2.793, 8.323, 9.139], [1.433, 1.636, 9.569], [6.262, 8.104, 11.543], [8.563, 2.838, 5.761], [2.887, 1.142, 11.745], [8.208, 5.837, 5.732], [6.848, 1.918, 9.787], [2.876, 1.287, 7.308], [5.582, 1.363, 11.981], [8.455, 3.114, 7.375], [5.592, 3.574, 5.627], [1.558, 5.463, 12.072], [9.53, 8.482, 5.971], [0.432, 0.506, 7.3], [6.58, 5.996, 5.684], [1.726, 0.815, 5.022], [1.924, 7.625, 10.356], [4.114, 5.325, 6.618], [0.811, 6.047, 8.311], [7.326, 1.817, 5.346], [7.768, 7.735, 11.129], [4.22, 9.561, 11.895], [4.344, 0.562, 11.323], [4.703, 8.163, 11.26], [1.43, 6.865, 7.059], [6.992, 1.956, 11.418], [1.761, 5.754, 5.908], [8.229, 4.664, 11.286], [0.598, 4.133, 9.985], [8.563, 4.352, 5.076], [3.9, 6.872, 11.875], [5.712, 1.647, 7.46], [4.331, 8.239, 9.665], [5.797, 2.002, 5.889], [8.78, 8.854, 11.754], [2.737, 7.598, 7.689], [9.898, 2.016, 5.38], [7.228, 2.299, 22.219], [8.701, 9.298, 23.603], [9.362, 7.928, 19.318], [8.703, 2.298, 23.603], [0.864, 7.548, 22.5], [4.353, 1.873, 17.633], [-0.503, 4.046, 23.971], [1.977, 5.798, 22.216], [-0.141, 2.172, 15.278], [4.698, 5.8, 22.022], [7.556, 0.55, 24.032], [2.305, 4.048, 24.03], [7.226, 5.801, 22.22], [5.012, 4.72, 17.932], [1.694, 2.356, 19.97], [0.507, 9.174, 19.72], [-0.503, 7.549, 23.974], [5.943, 0.541, 15.621], [4.697, 9.298, 22.022], [7.41, 7.577, 18.975], [6.574, 3.536, 16.209], [7.064, 4.382, 18.26], [-0.549, 2.298, 22.015], [4.745, 0.548, 23.979], [1.979, 2.298, 22.215], [7.557, 7.55, 24.032], [3.451, 2.297, 23.606], [0.744, 0.55, 20.421], [6.114, 0.55, 22.507], [2.304, 0.549, 24.029], [0.659, 4.088, 20.29], [6.986, 1.892, 14.204], [6.116, 4.049, 22.506], [3.326, 0.935, 19.836], [-0.264, 5.89, 19.761], [4.434, 9.497, 19.934], [-0.552, 9.297, 22.016], [8.917, 4.044, 16.996], [-0.551, 5.799, 22.017], [7.558, 4.051, 24.031], [-0.066, 0.208, 16.163], [6.112, 7.55, 22.509], [0.866, 4.047, 22.5], [8.256, 5.525, 19.488], [8.392, 2.627, 15.721], [6.443, 0.495, 17.66], [5.982, 4.096, 20.296], [3.448, 9.298, 23.606], [7.299, 9.363, 18.193], [6.755, 2.309, 18.562], [3.299, 3.547, 19.852], [2.705, 0.289, 17.81], [0.865, 0.549, 22.5], [8.702, 5.799, 23.603], [5.68, 7.73, 20.114], [4.746, 4.048, 23.976], [4.665, -0.607, 17.938], [3.449, 5.797, 23.606], [4.7, 2.298, 22.022], [4.968, 2.383, 19.796], [4.782, 2.147, 14.62], [1.997, 0.383, 15.885], [2.304, 7.548, 24.028], [1.044, 7.35, 20.433], [-0.504, 0.549, 23.971], [2.567, 9.123, 19.198], [7.143, 6.423, 17.412], [5.818, 0.483, 20.25], [4.519, 3.479, 16.48], [1.976, 9.299, 22.216], [7.225, 9.299, 22.219], [4.744, 7.548, 23.981], [8.469, 0.971, 16.722], [9.524, 8.74, 16.069], [0.349, 5.804, 17.911], [6.307, 5.501, 14.695], [7.442, 5.651, 14.499], [2.25, 2.028, 14.435], [-0.558, 8.552, 14.824], [-0.121, -0.839, 14.291], [2.715, 3.718, 15.734], [4.135, 5.601, 19.881], [9.239, 6.444, 16.464], [1.487, 2.0, 18.053], [5.151, 5.404, 14.787], [-0.565, 7.418, 14.322], [0.598, -0.515, 17.883], [4.059, 8.079, 15.552], [4.978, 8.31, 14.879], [0.818, 3.84, 16.985], [3.13, 7.833, 16.206], [5.897, 1.523, 14.794]]}, "run_times": ["melt and quench of 2 cells with the learned potential PET-MAD, 64 runs (164 atoms): 2,156 to 4,932 s each on 4 vCPUs (AMD EPYC, Intel Xeon).", "r²SCAN relaxation, 125 runs (164 atoms): 141 to 1,114 s each on 16 vCPUs (AMD EPYC, Intel Xeon).", "HSE06 single point, 4 runs (164 atoms): 451 to 696 s each on 16 vCPUs (AMD EPYC)."]}